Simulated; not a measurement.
{"series": "On amorphous SiO₂ with 4.1 F per nm², MCl₄ hands one Cl to one Si atom, and leaves with one of the surface's halogen atoms", "what_changes": "the central atom M", "about": "These values are gathered from the members' own records, and the series may have further members that aren't given here. A pair of members is compared in the methods that have both. The methods disagree on it if two put it in opposite orders, each by more than any stated margin, and it's otherwise too close to tell if one is within that margin. Signs are counted likewise. A percentage is null where the mean size is within the margin. Agreement between methods doesn't show that they're right.", "quantities": [{"quantity": "the barrier from the lowest earlier minimum on the surface to the saddle, in eV", "methods_and_checks": ["A model of a step in thermal atomic layer etching. Materials and reagents are varied systematically, so this pair needn't be a known or workable etch. A star marks what is bound to the surface. Each gas is the one written molecule, though some would condense or form dimers, as those of Al and Ga do strongly. Plane-wave PAW DFT on slabs in the DFT code, with no zero-point terms. A learned potential proposed the structures, r²SCAN+rVV10 converged them, and any other method is a single point on those. This sort missed our check against the temperatures at which chlorosilanes begin to exchange Cl for F on fluoride powders, which tests only an order. Over 14 cases, the path's highest point over the free reagent in r²SCAN+rVV10 put 16 of 22 like pairs (73%) in the measured order, where the mark was 75% and chance gives 50%. No other reagent or sort of surface was tested. Si(CH₃)₄, which doesn't react, lay above SiCl₄ on 5 of the 5 fluorides that have both values, where the mark was 5 of 6. No single step's measured barrier was found. RPBE has no dispersion term, so can put a state that dispersion binds, as it does a large adsorbed molecule, far too high. The methods' agreement is therefore also counted without it. A value “on a cluster” is a hybrid's on the slab, corrected to the named method on a cluster that is cut from it, and so isn't independent of that hybrid's. A search with twice the effort and another seed led DFT to a highest saddle or a product over 0.1 eV lower in 8 of 28 repeated cases (by up to 1.19 eV), and to another sort of outcome in 3. On bare oxides alone, it found a lower one in 4 of 7. "], "members": [{"member": "C", "note": "F* + CCl₄ → Cl* + CFCl₃. C goes to a terminal F of the same Si atom. On its way CCl₃ is held as a cation, with a Bader charge of +0.9. No path was converged up to one of its minima, so a higher saddle may lie there. It's on the prepared surface, which can rebuild to a lower form. Its path's highest saddle is another motion's."}, {"member": "Ge", "note": "F* + GeCl₄ → Cl* + GeFCl₃. Ge goes to a terminal F of the same Si atom. It's on the prepared surface, which can rebuild to a lower form. Its own record lists a doubt.", "r²SCAN+rVV10": 2.04, "CCSD(T) on a cluster": 2.35, "HSE06-D3(BJ)": 2.18, "rev-vdW-DF2": 1.99, "RPBE": 2.04, "ωB97M-V": 2.14}, {"member": "Si", "note": "F* + SiCl₄ → Cl* + SiFCl₃. Si goes to a terminal F of the same Si atom. It's on the prepared surface, which can rebuild to a lower form. Its own record lists a doubt.", "r²SCAN+rVV10": 2.13, "CCSD(T) on a cluster": 2.36, "HSE06-D3(BJ)": 2.22, "rev-vdW-DF2": 2.05, "RPBE": 2.03, "ωB97M-V": 2.18}, {"member": "Sn", "note": "F* + SnCl₄ → Cl* + SnFCl₃. Sn goes to a terminal F of the same Si atom. It's on the prepared surface, which can rebuild to a lower form. Its own record lists a doubt.", "r²SCAN+rVV10": 1.55, "CCSD(T) on a cluster": 1.8, "HSE06-D3(BJ)": 1.71, "rev-vdW-DF2": 1.56, "RPBE": 1.65, "ωB97M-V": 1.65}], "agreement": {"margin": 0.03, "all methods but CCSD(T) on a cluster and RPBE": {"on_each_member's_sign": {"agree": 3, "disagree": 0}, "on_each_pair's_order": {"agree": 3, "disagree": 0}}, "all methods": {"on_each_member's_sign": {"agree": 3, "disagree": 0}, "on_each_pair's_order": {"agree": 2, "disagree": 0, "too_close_to_tell": 1}}, "HSE06-D3(BJ) against r²SCAN+rVV10": {"on_each_member's_sign": {"agree": 3, "disagree": 0}, "on_each_pair's_order": {"agree": 3, "disagree": 0}, "mean_difference": 0.13, "mean_absolute_difference_as_percent_of_the_mean_size": 6.8, "mean_absolute_difference_in_changes_between_members_as_percent_of_their_mean_size": 12.1}, "rev-vdW-DF2 against r²SCAN+rVV10": {"on_each_member's_sign": {"agree": 3, "disagree": 0}, "on_each_pair's_order": {"agree": 3, "disagree": 0}, "mean_difference": -0.04, "mean_absolute_difference_as_percent_of_the_mean_size": 2.4, "mean_absolute_difference_in_changes_between_members_as_percent_of_their_mean_size": 15.5}, "ωB97M-V against r²SCAN+rVV10": {"on_each_member's_sign": {"agree": 3, "disagree": 0}, "on_each_pair's_order": {"agree": 3, "disagree": 0}, "mean_difference": 0.0833, "mean_absolute_difference_as_percent_of_the_mean_size": 4.4, "mean_absolute_difference_in_changes_between_members_as_percent_of_their_mean_size": 8.6}, "CCSD(T) on a cluster against r²SCAN+rVV10": {"on_each_member's_sign": {"agree": 3, "disagree": 0}, "on_each_pair's_order": {"agree": 2, "disagree": 0, "too_close_to_tell": 1}, "mean_difference": 0.263, "mean_absolute_difference_as_percent_of_the_mean_size": 13.8, "mean_absolute_difference_in_changes_between_members_as_percent_of_their_mean_size": 13.8}, "RPBE against r²SCAN+rVV10": {"on_each_member's_sign": {"agree": 3, "disagree": 0}, "on_each_pair's_order": {"agree": 2, "disagree": 0, "too_close_to_tell": 1}, "mean_difference": 0.0, "mean_absolute_difference_as_percent_of_the_mean_size": 3.5, "mean_absolute_difference_in_changes_between_members_as_percent_of_their_mean_size": 34.5}}}, {"quantity": "the largest rise on the whole way from the reactants to the products, any desorption included, in eV", "methods_and_checks": ["A model of a step in thermal atomic layer etching. Materials and reagents are varied systematically, so this pair needn't be a known or workable etch. A star marks what is bound to the surface. Each gas is the one written molecule, though some would condense or form dimers, as those of Al and Ga do strongly. Plane-wave PAW DFT on slabs in the DFT code, with no zero-point terms. A learned potential proposed the structures, r²SCAN+rVV10 converged them, and any other method is a single point on those. This sort missed our check against the temperatures at which chlorosilanes begin to exchange Cl for F on fluoride powders, which tests only an order. Over 14 cases, the path's highest point over the free reagent in r²SCAN+rVV10 put 16 of 22 like pairs (73%) in the measured order, where the mark was 75% and chance gives 50%. No other reagent or sort of surface was tested. Si(CH₃)₄, which doesn't react, lay above SiCl₄ on 5 of the 5 fluorides that have both values, where the mark was 5 of 6. No single step's measured barrier was found. RPBE has no dispersion term, so can put a state that dispersion binds, as it does a large adsorbed molecule, far too high. The methods' agreement is therefore also counted without it. A value “on a cluster” is a hybrid's on the slab, corrected to the named method on a cluster that is cut from it, and so isn't independent of that hybrid's. A search with twice the effort and another seed led DFT to a highest saddle or a product over 0.1 eV lower in 8 of 28 repeated cases (by up to 1.19 eV), and to another sort of outcome in 3. On bare oxides alone, it found a lower one in 4 of 7. "], "members": [{"member": "C", "note": "F* + CCl₄ → Cl* + CFCl₃. C goes to a terminal F of the same Si atom. On its way CCl₃ is held as a cation, with a Bader charge of +0.9. No path was converged up to one of its minima, so a higher saddle may lie there. It's on the prepared surface, which can rebuild to a lower form. Its path's highest saddle is another motion's."}, {"member": "Ge", "note": "F* + GeCl₄ → Cl* + GeFCl₃. Ge goes to a terminal F of the same Si atom. It's on the prepared surface, which can rebuild to a lower form. Its own record lists a doubt.", "r²SCAN+rVV10": 2.04, "CCSD(T) on a cluster": 2.35, "HSE06-D3(BJ)": 2.18, "rev-vdW-DF2": 1.99, "RPBE": 2.45, "ωB97M-V": 2.14}, {"member": "Si", "note": "F* + SiCl₄ → Cl* + SiFCl₃. Si goes to a terminal F of the same Si atom. It's on the prepared surface, which can rebuild to a lower form. Its own record lists a doubt.", "r²SCAN+rVV10": 2.13, "CCSD(T) on a cluster": 2.36, "HSE06-D3(BJ)": 2.22, "rev-vdW-DF2": 2.05, "RPBE": 2.43, "ωB97M-V": 2.18}, {"member": "Sn", "note": "F* + SnCl₄ → Cl* + SnFCl₃. Sn goes to a terminal F of the same Si atom. It's on the prepared surface, which can rebuild to a lower form. Its own record lists a doubt.", "r²SCAN+rVV10": 1.55, "CCSD(T) on a cluster": 1.8, "HSE06-D3(BJ)": 1.71, "rev-vdW-DF2": 1.56, "RPBE": 2.06, "ωB97M-V": 1.65}], "agreement": {"margin": 0.03, "all methods but CCSD(T) on a cluster and RPBE": {"on_each_member's_sign": {"agree": 3, "disagree": 0}, "on_each_pair's_order": {"agree": 3, "disagree": 0}}, "all methods": {"on_each_member's_sign": {"agree": 3, "disagree": 0}, "on_each_pair's_order": {"agree": 2, "disagree": 0, "too_close_to_tell": 1}}, "HSE06-D3(BJ) against r²SCAN+rVV10": {"on_each_member's_sign": {"agree": 3, "disagree": 0}, "on_each_pair's_order": {"agree": 3, "disagree": 0}, "mean_difference": 0.13, "mean_absolute_difference_as_percent_of_the_mean_size": 6.8, "mean_absolute_difference_in_changes_between_members_as_percent_of_their_mean_size": 12.1}, "rev-vdW-DF2 against r²SCAN+rVV10": {"on_each_member's_sign": {"agree": 3, "disagree": 0}, "on_each_pair's_order": {"agree": 3, "disagree": 0}, "mean_difference": -0.04, "mean_absolute_difference_as_percent_of_the_mean_size": 2.4, "mean_absolute_difference_in_changes_between_members_as_percent_of_their_mean_size": 15.5}, "ωB97M-V against r²SCAN+rVV10": {"on_each_member's_sign": {"agree": 3, "disagree": 0}, "on_each_pair's_order": {"agree": 3, "disagree": 0}, "mean_difference": 0.0833, "mean_absolute_difference_as_percent_of_the_mean_size": 4.4, "mean_absolute_difference_in_changes_between_members_as_percent_of_their_mean_size": 8.6}, "CCSD(T) on a cluster against r²SCAN+rVV10": {"on_each_member's_sign": {"agree": 3, "disagree": 0}, "on_each_pair's_order": {"agree": 2, "disagree": 0, "too_close_to_tell": 1}, "mean_difference": 0.263, "mean_absolute_difference_as_percent_of_the_mean_size": 13.8, "mean_absolute_difference_in_changes_between_members_as_percent_of_their_mean_size": 13.8}, "RPBE against r²SCAN+rVV10": {"on_each_member's_sign": {"agree": 3, "disagree": 0}, "on_each_pair's_order": {"agree": 2, "disagree": 0, "too_close_to_tell": 1}, "mean_difference": 0.407, "mean_absolute_difference_as_percent_of_the_mean_size": 21.3, "mean_absolute_difference_in_changes_between_members_as_percent_of_their_mean_size": 36.2}}}, {"quantity": "the saddle's energy from the gas, in eV", "methods_and_checks": ["A model of a step in thermal atomic layer etching. Materials and reagents are varied systematically, so this pair needn't be a known or workable etch. A star marks what is bound to the surface. Each gas is the one written molecule, though some would condense or form dimers, as those of Al and Ga do strongly. Plane-wave PAW DFT on slabs in the DFT code, with no zero-point terms. A learned potential proposed the structures, r²SCAN+rVV10 converged them, and any other method is a single point on those. This sort missed our check against the temperatures at which chlorosilanes begin to exchange Cl for F on fluoride powders, which tests only an order. Over 14 cases, the path's highest point over the free reagent in r²SCAN+rVV10 put 16 of 22 like pairs (73%) in the measured order, where the mark was 75% and chance gives 50%. No other reagent or sort of surface was tested. Si(CH₃)₄, which doesn't react, lay above SiCl₄ on 5 of the 5 fluorides that have both values, where the mark was 5 of 6. No single step's measured barrier was found. RPBE has no dispersion term, so can put a state that dispersion binds, as it does a large adsorbed molecule, far too high. The methods' agreement is therefore also counted without it. A value “on a cluster” is a hybrid's on the slab, corrected to the named method on a cluster that is cut from it, and so isn't independent of that hybrid's. A search with twice the effort and another seed led DFT to a highest saddle or a product over 0.1 eV lower in 8 of 28 repeated cases (by up to 1.19 eV), and to another sort of outcome in 3. On bare oxides alone, it found a lower one in 4 of 7. "], "members": [{"member": "C", "note": "F* + CCl₄ → Cl* + CFCl₃. C goes to a terminal F of the same Si atom. On its way CCl₃ is held as a cation, with a Bader charge of +0.9. No path was converged up to one of its minima, so a higher saddle may lie there. It's on the prepared surface, which can rebuild to a lower form. Its path's highest saddle is another motion's."}, {"member": "Ge", "note": "F* + GeCl₄ → Cl* + GeFCl₃. Ge goes to a terminal F of the same Si atom. It's on the prepared surface, which can rebuild to a lower form. Its own record lists a doubt.", "r²SCAN+rVV10": 1.49, "CCSD(T) on a cluster": 1.78, "HSE06-D3(BJ)": 1.51, "rev-vdW-DF2": 1.53, "RPBE": 2.45, "ωB97M-V": 1.55}, {"member": "Si", "note": "F* + SiCl₄ → Cl* + SiFCl₃. Si goes to a terminal F of the same Si atom. It's on the prepared surface, which can rebuild to a lower form. Its own record lists a doubt.", "r²SCAN+rVV10": 1.6, "CCSD(T) on a cluster": 1.81, "HSE06-D3(BJ)": 1.57, "rev-vdW-DF2": 1.6, "RPBE": 2.43, "ωB97M-V": 1.61}, {"member": "Sn", "note": "F* + SnCl₄ → Cl* + SnFCl₃. Sn goes to a terminal F of the same Si atom. It's on the prepared surface, which can rebuild to a lower form. Its own record lists a doubt.", "r²SCAN+rVV10": 0.95, "CCSD(T) on a cluster": 1.2, "HSE06-D3(BJ)": 0.97, "rev-vdW-DF2": 1.07, "RPBE": 2.06, "ωB97M-V": 1.01}], "agreement": {"margin": 0.03, "all methods but CCSD(T) on a cluster and RPBE": {"on_each_member's_sign": {"agree": 3, "disagree": 0}, "on_each_pair's_order": {"agree": 3, "disagree": 0}}, "all methods": {"on_each_member's_sign": {"agree": 3, "disagree": 0}, "on_each_pair's_order": {"agree": 2, "disagree": 0, "too_close_to_tell": 1}}, "HSE06-D3(BJ) against r²SCAN+rVV10": {"on_each_member's_sign": {"agree": 3, "disagree": 0}, "on_each_pair's_order": {"agree": 3, "disagree": 0}, "mean_difference": 0.00333, "mean_absolute_difference_as_percent_of_the_mean_size": 1.7, "mean_absolute_difference_in_changes_between_members_as_percent_of_their_mean_size": 7.7}, "rev-vdW-DF2 against r²SCAN+rVV10": {"on_each_member's_sign": {"agree": 3, "disagree": 0}, "on_each_pair's_order": {"agree": 3, "disagree": 0}, "mean_difference": 0.0533, "mean_absolute_difference_as_percent_of_the_mean_size": 4.0, "mean_absolute_difference_in_changes_between_members_as_percent_of_their_mean_size": 18.5}, "ωB97M-V against r²SCAN+rVV10": {"on_each_member's_sign": {"agree": 3, "disagree": 0}, "on_each_pair's_order": {"agree": 3, "disagree": 0}, "mean_difference": 0.0433, "mean_absolute_difference_as_percent_of_the_mean_size": 3.2, "mean_absolute_difference_in_changes_between_members_as_percent_of_their_mean_size": 7.7}, "CCSD(T) on a cluster against r²SCAN+rVV10": {"on_each_member's_sign": {"agree": 3, "disagree": 0}, "on_each_pair's_order": {"agree": 2, "disagree": 0, "too_close_to_tell": 1}, "mean_difference": 0.25, "mean_absolute_difference_as_percent_of_the_mean_size": 18.6, "mean_absolute_difference_in_changes_between_members_as_percent_of_their_mean_size": 12.3}, "RPBE against r²SCAN+rVV10": {"on_each_member's_sign": {"agree": 3, "disagree": 0}, "on_each_pair's_order": {"agree": 2, "disagree": 0, "too_close_to_tell": 1}, "mean_difference": 0.967, "mean_absolute_difference_as_percent_of_the_mean_size": 71.8, "mean_absolute_difference_in_changes_between_members_as_percent_of_their_mean_size": 43.1}}}, {"quantity": "the adsorption energy, in eV", "methods_and_checks": ["A model of a step in thermal atomic layer etching. Materials and reagents are varied systematically, so this pair needn't be a known or workable etch. A star marks what is bound to the surface. Each gas is the one written molecule, though some would condense or form dimers, as those of Al and Ga do strongly. Plane-wave PAW DFT on slabs in the DFT code, with no zero-point terms. A learned potential proposed the structures, r²SCAN+rVV10 converged them, and any other method is a single point on those. This sort missed our check against the temperatures at which chlorosilanes begin to exchange Cl for F on fluoride powders, which tests only an order. Over 14 cases, the path's highest point over the free reagent in r²SCAN+rVV10 put 16 of 22 like pairs (73%) in the measured order, where the mark was 75% and chance gives 50%. No other reagent or sort of surface was tested. Si(CH₃)₄, which doesn't react, lay above SiCl₄ on 5 of the 5 fluorides that have both values, where the mark was 5 of 6. No single step's measured barrier was found. RPBE has no dispersion term, so can put a state that dispersion binds, as it does a large adsorbed molecule, far too high. The methods' agreement is therefore also counted without it. A value “on a cluster” is a hybrid's on the slab, corrected to the named method on a cluster that is cut from it, and so isn't independent of that hybrid's. A search with twice the effort and another seed led DFT to a highest saddle or a product over 0.1 eV lower in 8 of 28 repeated cases (by up to 1.19 eV), and to another sort of outcome in 3. On bare oxides alone, it found a lower one in 4 of 7. "], "members": [{"member": "C", "note": "F* + CCl₄ → Cl* + CFCl₃. It's on the prepared surface, which can rebuild to a lower form. Its own record lists a doubt.", "r²SCAN+rVV10": -0.5, "CCSD(T) on a cluster": -0.55, "HSE06-D3(BJ)": -0.56, "rev-vdW-DF2": -0.42, "RPBE": 0.39, "ωB97M-V on a cluster": -0.56}, {"member": "Ge", "note": "F* + GeCl₄ → Cl* + GeFCl₃. It's on the prepared surface, which can rebuild to a lower form. Its own record lists a doubt.", "r²SCAN+rVV10": -0.55, "CCSD(T) on a cluster": -0.57, "HSE06-D3(BJ)": -0.67, "rev-vdW-DF2": -0.46, "RPBE": 0.41, "ωB97M-V": -0.59}, {"member": "Si", "note": "F* + SiCl₄ → Cl* + SiFCl₃. It's on the prepared surface, which can rebuild to a lower form. Its own record lists a doubt.", "r²SCAN+rVV10": -0.53, "CCSD(T) on a cluster": -0.55, "HSE06-D3(BJ)": -0.66, "rev-vdW-DF2": -0.45, "RPBE": 0.4, "ωB97M-V": -0.57}, {"member": "Sn", "note": "F* + SnCl₄ → Cl* + SnFCl₃. It's on the prepared surface, which can rebuild to a lower form. Its own record lists a doubt.", "r²SCAN+rVV10": -0.6, "CCSD(T) on a cluster": -0.61, "HSE06-D3(BJ)": -0.74, "rev-vdW-DF2": -0.49, "RPBE": 0.41, "ωB97M-V": -0.64}], "agreement": {"margin": 0.03, "all methods but CCSD(T) on a cluster and RPBE and ωB97M-V on a cluster": {"on_each_member's_sign": {"agree": 4, "disagree": 0}, "on_each_pair's_order": {"agree": 3, "disagree": 0, "too_close_to_tell": 3}}, "all methods": {"on_each_member's_sign": {"agree": 0, "disagree": 4}, "on_each_pair's_order": {"agree": 0, "disagree": 0, "too_close_to_tell": 6}}, "HSE06-D3(BJ) against r²SCAN+rVV10": {"on_each_member's_sign": {"agree": 4, "disagree": 0}, "on_each_pair's_order": {"agree": 4, "disagree": 0, "too_close_to_tell": 2}, "mean_difference": -0.113, "mean_absolute_difference_as_percent_of_the_mean_size": 20.6, "mean_absolute_difference_in_changes_between_members_as_percent_of_their_mean_size": 78.1}, "rev-vdW-DF2 against r²SCAN+rVV10": {"on_each_member's_sign": {"agree": 4, "disagree": 0}, "on_each_pair's_order": {"agree": 3, "disagree": 0, "too_close_to_tell": 3}, "mean_difference": 0.09, "mean_absolute_difference_as_percent_of_the_mean_size": 16.5, "mean_absolute_difference_in_changes_between_members_as_percent_of_their_mean_size": 31.2}, "ωB97M-V against r²SCAN+rVV10": {"on_each_member's_sign": {"agree": 3, "disagree": 0}, "on_each_pair's_order": {"agree": 2, "disagree": 0, "too_close_to_tell": 1}, "mean_difference": -0.04, "mean_absolute_difference_as_percent_of_the_mean_size": 7.1, "mean_absolute_difference_in_changes_between_members_as_percent_of_their_mean_size": 0.0}, "CCSD(T) on a cluster against r²SCAN+rVV10": {"on_each_member's_sign": {"agree": 4, "disagree": 0}, "on_each_pair's_order": {"agree": 3, "disagree": 0, "too_close_to_tell": 3}, "mean_difference": -0.025, "mean_absolute_difference_as_percent_of_the_mean_size": 4.6, "mean_absolute_difference_in_changes_between_members_as_percent_of_their_mean_size": 37.5}, "RPBE against r²SCAN+rVV10": {"on_each_member's_sign": {"agree": 0, "disagree": 4}, "on_each_pair's_order": {"agree": 0, "disagree": 0, "too_close_to_tell": 6}, "mean_difference": 0.948, "mean_absolute_difference_as_percent_of_the_mean_size": 173.9, "mean_absolute_difference_in_changes_between_members_as_percent_of_their_mean_size": 121.9}}}, {"quantity": "the reaction energy, in eV", "methods_and_checks": ["A model of a step in thermal atomic layer etching. Materials and reagents are varied systematically, so this pair needn't be a known or workable etch. A star marks what is bound to the surface. Each gas is the one written molecule, though some would condense or form dimers, as those of Al and Ga do strongly. Plane-wave PAW DFT on slabs in the DFT code, with no zero-point terms. A learned potential proposed the structures, r²SCAN+rVV10 converged them, and any other method is a single point on those. This sort missed our check against the temperatures at which chlorosilanes begin to exchange Cl for F on fluoride powders, which tests only an order. Over 14 cases, the path's highest point over the free reagent in r²SCAN+rVV10 put 16 of 22 like pairs (73%) in the measured order, where the mark was 75% and chance gives 50%. No other reagent or sort of surface was tested. Si(CH₃)₄, which doesn't react, lay above SiCl₄ on 5 of the 5 fluorides that have both values, where the mark was 5 of 6. No single step's measured barrier was found. RPBE has no dispersion term, so can put a state that dispersion binds, as it does a large adsorbed molecule, far too high. The methods' agreement is therefore also counted without it. A value “on a cluster” is a hybrid's on the slab, corrected to the named method on a cluster that is cut from it, and so isn't independent of that hybrid's. A search with twice the effort and another seed led DFT to a highest saddle or a product over 0.1 eV lower in 8 of 28 repeated cases (by up to 1.19 eV), and to another sort of outcome in 3. On bare oxides alone, it found a lower one in 4 of 7. "], "members": [{"member": "C", "note": "F* + CCl₄ → Cl* + CFCl₃. It's on the prepared surface, which can rebuild to a lower form. Its own record lists a doubt.", "r²SCAN+rVV10": 0.31, "CCSD(T) on a cluster": 0.46, "HSE06-D3(BJ)": 0.28, "rev-vdW-DF2": 0.36, "RPBE": 0.3, "ωB97M-V on a cluster": 0.31}, {"member": "Ge", "note": "F* + GeCl₄ → Cl* + GeFCl₃. It's on the prepared surface, which can rebuild to a lower form. Its own record lists a doubt.", "r²SCAN+rVV10": 0.65, "CCSD(T) on a cluster": 0.69, "HSE06-D3(BJ)": 0.64, "rev-vdW-DF2": 0.64, "RPBE": 0.61, "ωB97M-V": 0.64}, {"member": "Si", "note": "F* + SiCl₄ → Cl* + SiFCl₃. It's on the prepared surface, which can rebuild to a lower form. Its own record lists a doubt.", "r²SCAN+rVV10": 0.03, "CCSD(T) on a cluster": 0.05, "HSE06-D3(BJ)": 0.03, "rev-vdW-DF2": 0.04, "RPBE": 0.06, "ωB97M-V": 0.02}, {"member": "Sn", "note": "F* + SnCl₄ → Cl* + SnFCl₃. It's on the prepared surface, which can rebuild to a lower form. Its own record lists a doubt.", "r²SCAN+rVV10": 0.9, "CCSD(T) on a cluster": 0.97, "HSE06-D3(BJ)": 0.9, "rev-vdW-DF2": 0.85, "RPBE": 0.82, "ωB97M-V": 0.9}], "agreement": {"margin": 0.03, "all methods but CCSD(T) on a cluster and RPBE and ωB97M-V on a cluster": {"on_each_member's_sign": {"agree": 3, "disagree": 0, "too_close_to_tell": 1}, "on_each_pair's_order": {"agree": 6, "disagree": 0}}, "all methods": {"on_each_member's_sign": {"agree": 3, "disagree": 0, "too_close_to_tell": 1}, "on_each_pair's_order": {"agree": 6, "disagree": 0}}, "HSE06-D3(BJ) against r²SCAN+rVV10": {"on_each_member's_sign": {"agree": 3, "disagree": 0, "too_close_to_tell": 1}, "on_each_pair's_order": {"agree": 6, "disagree": 0}, "mean_difference": -0.01, "mean_absolute_difference_as_percent_of_the_mean_size": 2.1, "mean_absolute_difference_in_changes_between_members_as_percent_of_their_mean_size": 3.4}, "rev-vdW-DF2 against r²SCAN+rVV10": {"on_each_member's_sign": {"agree": 3, "disagree": 0, "too_close_to_tell": 1}, "on_each_pair's_order": {"agree": 6, "disagree": 0}, "mean_difference": 0.0, "mean_absolute_difference_as_percent_of_the_mean_size": 6.3, "mean_absolute_difference_in_changes_between_members_as_percent_of_their_mean_size": 10.8}, "ωB97M-V against r²SCAN+rVV10": {"on_each_member's_sign": {"agree": 2, "disagree": 0, "too_close_to_tell": 1}, "on_each_pair's_order": {"agree": 3, "disagree": 0}, "mean_difference": -0.00667, "mean_absolute_difference_as_percent_of_the_mean_size": 1.3, "mean_absolute_difference_in_changes_between_members_as_percent_of_their_mean_size": 1.1}, "CCSD(T) on a cluster against r²SCAN+rVV10": {"on_each_member's_sign": {"agree": 3, "disagree": 0, "too_close_to_tell": 1}, "on_each_pair's_order": {"agree": 6, "disagree": 0}, "mean_difference": 0.07, "mean_absolute_difference_as_percent_of_the_mean_size": 14.8, "mean_absolute_difference_in_changes_between_members_as_percent_of_their_mean_size": 14.2}, "RPBE against r²SCAN+rVV10": {"on_each_member's_sign": {"agree": 3, "disagree": 0, "too_close_to_tell": 1}, "on_each_pair's_order": {"agree": 6, "disagree": 0}, "mean_difference": -0.025, "mean_absolute_difference_as_percent_of_the_mean_size": 8.5, "mean_absolute_difference_in_changes_between_members_as_percent_of_their_mean_size": 12.2}}}]}